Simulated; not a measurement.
{"formula": "NiPt2Au", "space_group": "P4mm", "property": "electric field gradients and quadrupole couplings", "method": {"name": "r²SCAN", "program": "our DFT code", "known_error": "These runs use our DFT code's usual PAW data, as the ground state did."}, "notes": ["The gradients are for atoms at rest. Vzz is the tensor's principal value of largest size. A coupling is the size of eQVzz/h, for the isotope's tabulated quadrupole moment Q (Stone, IAEA, INDC(NDS)-0833, 2021). A site's number counts its element's sites in the structure's order.", "Spin–orbit coupling is left out, which can move the gradients at and beside Pt and Au. In our tests it moved some heavy elements' by next to nothing, and Bi's in Bi₂Se₃ by over half.", "The gradients are those of the magnetic state, whose order, uneven filling of the orbitals or slight distortion can give a site a gradient or an asymmetry that the structure's symmetry forbids. Where it makes a site's atoms differ, the largest is given. An NQR line leaves out the hyperfine field of that order, which would split it.", "The remaining notes are on the crystal's structure and ground state.", "r²SCAN can give a metal moments that are too large, or that the real one lacks, and can choose the wrong order."], "caution": "Some of these results are doubtful; see the notes after them.", "structure": {"cell": {"a": 2.782, "c": 7.604}, "sites": [["Ni", "1a", 0, 0, 0], ["Pt", "1a", 0, 0, 0.4815], ["Pt", "1b", 0.5, 0.5, 0.218], ["Au", "1b", 0.5, 0.5, 0.7598]], "relaxed_in": "r²SCAN", "starting_structure": "a calculated one from the Alexandria database"}, "values": {"sites": {"Ni": {"Vzz_1e21_V_per_m2": 4.3, "asymmetry": 0.0, "isotope": "61Ni", "quadrupole_coupling_size_MHz": 16.8, "highest_NQR_line_MHz": 8.41}, "Pt1": {"Vzz_1e21_V_per_m2": 1.0, "asymmetry": 0.0}, "Pt2": {"Vzz_1e21_V_per_m2": -0.31, "asymmetry": 0.0}, "Au": {"Vzz_1e21_V_per_m2": 1.02, "asymmetry": 0.0, "Vzz_axis": "along c", "isotope": "197Au", "quadrupole_coupling_size_MHz": 13.4, "highest_NQR_line_MHz": 6.72}}}, "ground_state": {"method": "r²SCAN", "program": "our DFT code", "energy_above_hull_meV_per_atom": 83, "magnetic_order": "ferromagnetic", "kind_of_order_is_decided_in_this_method": false}, "notes_on_the_results": {"notes": ["By Löwdin's projections in our DFT code, Au's d orbitals hold 9.70 electrons, and dxy + dx²−y² − (dxz + dyz)/2 − dz² is +0.01, with z along the axis of Vzz. These counts move charge from anions to cations, so they compare only between sites with like neighbours, and to about 0.03 electron. A positive imbalance makes Vzz more positive, but uneven p orbitals, which aren't counted, often outweigh it.", "The gradient at Pt1 and Pt2 is what is left of large parts that cancel.", "The gradient at Au is less sure than the known error says. Those of linear gold(I) were 11 to 38% too small, and those of square-planar gold(III) up to 1.9 mm/s off, most of all where the measured one is near zero.", "The gradient at Ni is less sure than the known error says. In our repeats of gradients over 0.3 × 10²¹ V/m² that passed our other checks, our DFT code's and VASP's sizes differed by over a quarter at 17 of 48 sites of Ni, against 4% of the sites of most other elements.", "At Ni, Pt1 and Pt2, a coarser mesh of k-points may change the gradient by up to a quarter, or by 0.04 × 10²¹ V/m² where it is small.", "We haven't compared a gradient at Pt1 and Pt2 with measurement, so the known error doesn't cover it.", "The remaining notes are on the crystal's structure and ground state.", "The magnetic order is undecided, since the lowest states are too close to rank with confidence."]}, "run_times": {"this_property": ["Our DFT code, r²SCAN single point with electric field gradients (4 atoms, 16,820 k-points, spin-polarised): 2.9 min on 16 vCPUs (Intel Xeon).", "Our DFT code, r²SCAN single point with electric field gradients on a coarser k-mesh as a check (4 atoms, 6,776 k-points, spin-polarised): 81 s on 4 vCPUs (Intel Xeon).", "Our DFT code, r²SCAN single point (4 atoms, 3,456 k-points, spin-polarised): 4.3 min on 4 vCPUs (Intel Xeon).", "Together these used 68 vCPU-minutes."]}}